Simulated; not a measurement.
{"formula": "AgInBr4", "space_group": "P-42c", "property": "relaxed structure and formation energy", "method": {"name": "r²SCAN+rVV10", "program": "dft"}, "notes": ["A learned potential took the relaxation's first steps, and DFT finished it. No distortion of lower symmetry was looked for, except any that an order of spins or orbitals brings, so the crystal may be unstable against one.", "The hull is built from a list of measured and predicted phases of these elements, in the same method. Most of those were relaxed by a learned potential and then loosely by DFT, which in a few left the potential's cell as it was.", "In our tests the cohesive energies of 22 transition metals missed by 0.4 eV per atom on average, and a compound carries its elements' errors in proportion.", "The formation energy is relative to fcc Ag, fcc In and solid Br₂.", "Our list of phases has no other structure of this formula, so none was compared.", "r²SCAN+rVV10 puts Cu's and Ag's filled d levels too high, so such a compound's gap is typically 1 to 2 eV too narrow, and can close."], "structure": {"cell": {"a": 5.808, "c": 11.74}, "sites": [["Ag", "2e", 0, 0, 0], ["In", "2b", 0.5, 0, 0.25], ["Br", "8n", 0.2717, 0.263, 0.6289]], "relaxed_in": "r²SCAN+rVV10", "before_relaxation": {"source": "a calculated one, made by putting other elements into a structure from the Materials Project or the Crystallography Open Database and relaxing it with the learned potential PET-OMat", "space_group": "P-42c", "cell": {"a": 6.34, "c": 11.697}, "sites": [["Ag", "2e", 0, 0, 0], ["In", "2b", 0.5, 0, 0.25], ["Br", "8n", 0.2405, 0.2712, 0.6255]]}}, "values": {"formation_energy_eV_per_atom": -0.756, "energy_above_hull_meV_per_atom": 61, "cohesive_energy_eV_per_atom": 2.71, "band_gap_eV": 2.46, "gap_is_direct": true, "least_direct_gap_eV": 2.46, "density_g_per_cm3": 4.55, "volume_Å3_per_atom": 33.0, "magnetic_order": "none", "dimensions_of_bonding": 3, "is_polar": false, "nearest_neighbours_Å": {"In–Br": 2.53, "Ag–Br": 2.67}, "neighbours": {"Ag": "4 Br at 2.67 Å [AgBr₄ tetrahedron]", "In": "4 Br at 2.53 Å [InBr₄ tetrahedron, angles 103 to 114°]", "Br": "1 In at 2.53 Å and 1 Ag at 2.67 Å (In–Br–Ag 105°)"}, "lowest_mixture_of_other_formulas": [{"formula": "InBr3", "space_group": "C2/m", "share_of_atoms": 0.667, "formation_energy_eV_per_atom": -1.007, "structure_is_from": "the Materials Project"}, {"formula": "AgBr", "space_group": "Fm-3m", "share_of_atoms": 0.333, "formation_energy_eV_per_atom": -0.436, "structure_is_from": "the Materials Project"}], "energy_above_that_mixture_meV_per_atom": 61}, "notes_on_the_results": {"notes": ["Through its 4 Br, Ag shares corners with 4 In. Through its 4 Br, In shares corners with 4 Ag.", "No moments survive from a start with parallel spins.", "The band gap is direct, at Γ."], "on_the_method": {"known_error": "On compounds with a large volume per atom in our tests, it missed measured formation enthalpies by 0.06 eV per atom and volumes by 1.7% on average. Its competing phases and elements may have used any of our builds. Put on one zero, their energies agreed within 0.13 meV per atom in nine of ten, but about one magnetic run in fifty ended in another state."}}, "run_times": {"relaxation_and_ground_state": ["r²SCAN+rVV10 single point, 2 runs (12 atoms): 13 s (100 k-points) and 23 s (32 k-points, spin-polarised) on 4 vCPUs (AMD EPYC).", "r²SCAN+rVV10 relaxation, 2 runs (12 atoms, 32 k-points): 17 s (2 steps) and 28 s (7 steps) on 4 vCPUs (AMD EPYC).", "r²SCAN+rVV10 single point with band energies, 2 runs (12 atoms, 32 k-points): 9 s (bands at 4 k-points) and 18 s (bands at 24 k-points) on 4 vCPUs (Intel Xeon).", "Together these used 7.2 vCPU-minutes."]}}